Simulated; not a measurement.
{"formula": "K3Mn2O8", "space_group": "R-3m", "property": "surface energy and work function", "of": {"face": "(0 1 -1 2)", "termination": "O, with K at 0.15 Å beneath it as cut"}, "method": {"name": "r²SCAN on a slab", "program": "dft", "known_error": "In our r²SCAN tests on four faces of Fe and Ni, work functions were 0.25 to 1.0 eV too low, and Fe's mean surface energy matched measurement; other magnets' are untested."}, "notes": ["The slab was started in the crystal's magnetic order, and no other was tried at the face.", "The surface stress is rough: in our test on one face of a metal, it went from 0.8 to 1.9 N/m with the mesh and the thickness.", "The moments are sizes, for each element's outermost atoms, however deep those lie. Each is within a sphere whose radius is about 0.4 of its atom's shortest bond, so a change in that bond at the face changes the value by that alone.", "The cut breaks 26.9 K–O (2.71 to 3.30 Å) bonds per nm², for the two new faces together.", "The slab's atoms weren't shaken in DFT, so any distortion that orders the orbitals at the face may have been missed. In our tests with a U on six faces whose ions have a choice of orbitals, shaking lowered two surface energies, by 12 and 23%.", "The slab is bare and stoichiometric. A learned potential (PET-OMat) chose its cut and starting positions, from which r²SCAN relaxed it. A reconstruction may have been missed, and no other thickness was tried.", "The remaining notes are on the crystal's structure and ground state.", "Without a U, r²SCAN can turn an insulating oxide or halide with moments into a metal.", "r²SCAN can give a metal moments that are too large, or that the real one lacks, and can choose the wrong order."], "caution": "Some of these results are doubtful; see the notes after them.", "values": {"surface_energy_J_per_m2": 0.28, "work_function_eV": 4.38, "tensile_surface_stress_averaged_over_directions_N_per_m": 0.5, "outer_atoms_move_out_from_slab_middle_A": {"O": 0.15}, "moment_within_spheres_of_topmost_atoms_μB": {"Mn": 0.33}, "their_moment_within_spheres_in_the_crystal_μB": {"Mn": 0.42}}, "structure": {"cell": {"a": 5.716, "c": 21.188}, "sites": [["K", "3a", 0, 0, 0], ["K", "6c", 0, 0, 0.2036], ["Mn", "6c", 0, 0, 0.4076], ["O", "6c", 0, 0, 0.3317], ["O", "18h", 0.1537, 0.8463, 0.5664]], "relaxed_in": "r²SCAN", "starting_structure": "a calculated one from the Materials Project", "slab": {"atoms": 39, "thickness_A": 13.5, "surface_cell": {"a": 5.72, "b": 7.79, "gamma": 90.0}}}, "ground_state": {"method": "r²SCAN", "program": "dft", "energy_above_hull_meV_per_atom": 0, "magnetic_order": "ferromagnetic", "kind_of_order_is_decided_in_this_method": false}, "notes_on_the_results": {"notes": ["The atoms of so soft a crystal can stay where the learned potential left them, with forces under the limit, so the outer atoms' moves are unsure.", "In r²SCAN+U (U = 1.7 eV on Mn) the crystal is a metal. Here it's relaxed and cut without the U, which our slabs keep only for closed shells, or for magnets with a clear gap. The slab's d or f electrons may still have settled in other orbitals than the crystal's, which isn't checked directly.", "The remaining notes are on the crystal's structure and ground state.", "The magnetic order is undecided, since the lowest states are too close to rank with confidence."]}, "run_times": {"this_property": ["The learned potential PET-OMat, first guess at the structure, which DFT may not use (13 atoms): 11 s on 4 vCPUs (AMD EPYC).", "The learned potential PET-OMat, screening and relaxations of candidate slabs, 3 runs (at most 96 atoms): from 2.7 min (1 face) to 8.8 min (13 faces) on 16 vCPUs (AMD EPYC), summing to 14 min.", "r²SCAN relaxation in a fixed cell, 4 runs (spin-polarised, cell with vacuum): from 57 s (26 atoms, 49 k-points, 4 steps) to 6.4 min (78 atoms, 20 k-points, 5 steps) on 16 vCPUs (AMD EPYC), summing to 15 min.", "r²SCAN single point, 8 runs (spin-polarised): from 58 s (13 atoms, 10×10×10 k-mesh) to 8.0 min (78 atoms, 35 k-points, cell with vacuum) on 16 vCPUs (AMD EPYC), summing to 23 min.", "Together these used 14 vCPU-hours.", "These runs were for 4 cuts of its faces together."]}}